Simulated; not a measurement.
{"formula": "Na2UGeO6", "space_group": "P4_2/m", "property": "band gap", "method": {"name": "HSE06, without phonons or spin–orbit coupling, but for the values that name the coupling", "program": "dft", "known_error": ""}, "notes": ["HSE06's band edges were sought on its k-mesh, at points where the ground state's bands lie at or near their edges, and where its own levels pointed to a narrower gap. So a place that symmetry doesn't fix is usually taken from those bands, and is only rough.", "The change that spin–orbit coupling makes to the gap is from HSE06 made self-consistent with it.", "Coordinates of k are in the reciprocal axes of the conventional cell."], "values": {"band_gap_eV": 4.43, "gap_type": "indirect", "valence_top_at": "near k = (0.2, 0.09, 0.5)", "conduction_bottom_at": "M", "least_direct_gap_eV": 4.47, "least_direct_gap_at": "near k = (0.2, 0.09, 0.5)", "band_gap_with_spin_orbit_eV": 4.18, "gap_type_with_spin_orbit": "direct, or nearly so", "least_direct_gap_with_spin_orbit_eV": 4.18}, "structure": {"cell": {"a": 5.394, "c": 9.616}, "sites": [["Na", "2c", 0, 0.5, 0], ["Na", "2e", 0, 0, 0.25], ["U", "2d", 0, 0.5, 0.5], ["Ge", "2f", 0.5, 0.5, 0.25], ["O", "4j", 0.2002, 0.1595, 0], ["O", "8k", 0.2698, 0.341, 0.345]], "relaxed_in": "r²SCAN", "starting_structure": "a calculated one from the Open Quantum Materials Database"}, "ground_state": {"method": "r²SCAN", "program": "dft", "energy_above_hull_meV_per_atom": 0, "band_gap_eV": 2.68, "band_gap_with_spin_orbit_eV": 2.44, "magnetic_order": "none"}, "notes_on_the_results": {"notes": ["A uranyl group also absorbs light from about 2.5 eV (Skrodzki et al., 2018, Sci. Rep. 8, 11629), by an excitation within the group, which a band gap leaves out."]}, "run_times": {"this_property": ["HSE06 single point with band energies, 2 runs (20 atoms): 50 s (18 k-points, bands at 2 k-points) and 83 s (54 k-points, bands at 5 k-points) on 16 vCPUs.", "HSE06+SOC single point with band energies (20 atoms, 18 k-points, bands at 2 k-points): 2.4 min on 32 vCPUs (Intel Xeon).", "Together these used 1.8 vCPU-hours."]}}